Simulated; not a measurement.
{"series": "The resistance of the (11-21) twin boundary in WC type conductors", "what_changes": "the conductor, and with it any crystal structure and the boundary's lowest form, such as which element lies on its plane", "about": "These values are gathered from the members' own records, and the series may have further members that aren't given here. A pair of members is compared in the methods that have both. The methods disagree on it if two put it in opposite orders, each by more than any stated margin, and it's otherwise too close to tell if one is within that margin. Signs are counted likewise. A percentage is null where the mean size is within the margin. Agreement between methods doesn't show that they're right.", "quantities": [{"quantity": "the specific resistance at 300 K, in fΩ m²", "methods_and_checks": [{"for": ["MoP (WC type)"], "about": "Landauer transmission from plane-wave DFT, in r²SCAN, PBEsol and LAK (the meta-GGA of Lebeda, Aschebrock and Kümmel), across one flat, ordered boundary that r²SCAN relaxed from potentials' proposals. The resistance leaves out the perfect crystals' ballistic one. We found no usable measurement of the resistance of a boundary or fault in such a compound. On elemental metals' clean boundaries this method missed its lab check, as in earlier studies, since real polycrystals resisted up to several times as much."}, {"for": ["TaN (WC type)", "WC (WC type)"], "about": "Landauer transmission from plane-wave DFT, in r²SCAN, PBEsol, LAK (the meta-GGA of Lebeda, Aschebrock and Kümmel) and PBEsol+SOC (with spin–orbit coupling), across one flat, ordered boundary that r²SCAN relaxed from potentials' proposals. The resistance leaves out the perfect crystals' ballistic one. We found no usable measurement of the resistance of a boundary or fault in such a compound. On elemental metals' clean boundaries this method missed its lab check, as in earlier studies, since real polycrystals resisted up to several times as much."}], "members": [{"member": "MoP (WC type)", "r²SCAN": 1.11, "PBEsol": 1.07, "LAK": 1.13}, {"member": "TaN (WC type)", "note": "In r²SCAN, PBEsol, LAK and PBEsol+SOC: a crystal has few channels. In PBEsol+SOC: the program warned of cutoff below recommended.", "r²SCAN": 38.7, "PBEsol": 45.7, "LAK": 41.1, "PBEsol+SOC": 272.0}, {"member": "WC (WC type)", "r²SCAN": 4.76, "PBEsol": 4.39, "LAK": 5.41, "PBEsol+SOC": 5.2}], "agreement": {"margin": 0.02, "all methods": {"on_each_member's_sign": {"agree": 3, "disagree": 0}, "on_each_pair's_order": {"agree": 3, "disagree": 0}}, "PBEsol against r²SCAN": {"on_each_member's_sign": {"agree": 3, "disagree": 0}, "on_each_pair's_order": {"agree": 3, "disagree": 0}, "mean_difference": 2.2, "mean_absolute_difference_as_percent_of_the_mean_size": 16.6, "mean_absolute_difference_in_changes_between_members_as_percent_of_their_mean_size": 19.6}, "LAK against r²SCAN": {"on_each_member's_sign": {"agree": 3, "disagree": 0}, "on_each_pair's_order": {"agree": 3, "disagree": 0}, "mean_difference": 1.02, "mean_absolute_difference_as_percent_of_the_mean_size": 6.9, "mean_absolute_difference_in_changes_between_members_as_percent_of_their_mean_size": 6.3}, "PBEsol+SOC against r²SCAN": {"on_each_member's_sign": {"agree": 2, "disagree": 0}, "on_each_pair's_order": {"agree": 1, "disagree": 0}, "mean_difference": 117.0, "mean_absolute_difference_as_percent_of_the_mean_size": 537.8, "mean_absolute_difference_in_changes_between_members_as_percent_of_their_mean_size": 686.1}}}]}